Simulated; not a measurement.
{"material": "amorphous Ta₆₃La₂₁Hf₁₆ oxide", "family": "amorphous high-κ oxides", "design": {"base": "Ta", "second": "La", "second_percent": 21, "third": "Hf", "third_percent": 16, "fourth": null, "fourth_percent": 0, "nitrogen": 0}, "nominal_atomic_percent": {"Hf": 4.98, "La": 6.54, "O": 68.85, "Ta": 19.63}, "method": "One cell of this glass, which learned potentials quenched from the melt and DFT then relaxed. One cell's values scatter about the glass's. Springs kept the hot anions from pairing. So fast a quench leaves more disorder than a real glass has, and the composition may really crystallise or unmix. VASP then calculated the cells in r²SCAN+rVV10 at one k-point, without spin. A cell counts as relaxed if no force is over 0.15 eV/Å. A learned potential proposes how the ions follow a strain or a field, and directions in which it slides are pinned. That can leave one cell's modulus a fifth too high. The moduli are Voigt's averages, an upper bound. Neighbours are counted within 1.32 times the cation's usual distance to its three nearest anions, and their means are over the cations. The mean bond length averages each kind of bond's median. The formation energy is from the elements' crystals and molecules, whose runs had their own cutoff and k-meshes, with no correction. The electrons' responses are plain r²SCAN's. The spectrum is of independent electrons on a finer mesh, with the empty bands raised by HSE06's shift. Tauc's line is fitted where α is 30,000 to 200,000 per cm, and no gap is given where it ends well below the cells' lowest transitions. The index is at 633 nm, from ε∞ in a finite field, with that spectrum's dispersion.", "check_against_measurements": {"summary": "Against measurements on dense films and bulk glasses of oxides and oxynitrides, this method's mean error, and its root-mean-square error in a change, were: density 1% low and 5% (45 cases); Young's modulus 18% low and 21% (29 cases); index 1% high and 3% (34 cases); dielectric constant κ 3% low and 37% (76 cases); Tauc gap 13% low and 23% (31 cases, and 1 with no value). Over amorphous materials of all sorts, they were 1% high and 2% for 50 bond lengths, and 1% high and 13% for 53 coordination numbers. No formation energy or thermal conductivity was compared.", "properties": {"density": {"bar": "met", "least_change_taken_as_resolved": "12%"}, "Young's modulus": {"bar": "missed, with an error in a change of 21% (23% among films), against a bar of 11% and 64% for predicting no change", "least_change_taken_as_resolved": "26%"}, "refractive index": {"bar": "missed, with an error in a change of 4.1% among films, against a bar of 3.5% and 19% for predicting no change", "least_change_taken_as_resolved": "7%"}, "dielectric constant κ": {"bar": "missed, with an error in a change of 37% (45% among films), against a bar of 15% and 90% for predicting no change", "least_change_taken_as_resolved": "57%"}, "Tauc gap": {"bar": "missed, with an error in a change of 23%, against a bar of 9% and 39% for predicting no change", "least_change_taken_as_resolved": "26%"}, "mean bond length": {"bar": "missed, with an error in a change of 2.7% among films, against a bar of 2% and 22% for predicting no change", "least_change_taken_as_resolved": "4%"}, "mean coordination number": {"bar": "missed, with an error in a change of 13% (15% among films), against a bar of 10% and 69% for predicting no change", "least_change_taken_as_resolved": "17%"}}}, "atoms_in_the_cell": {"Hf": 5, "La": 6, "O": 69, "Ta": 20}, "density_g_per_cm3": 7.68, "youngs_modulus_gpa": 94.926, "mean_coordination": 6.226, "mean_bond_length_angstrom": 2.132, "formation_energy_ev_per_atom": -3.293, "static_dielectric_constant": 19.489, "refractive_index": 2.081, "tauc_gap_ev": 4.806, "bulk_modulus_gpa": 75.011, "shear_modulus_gpa": 36.819, "electronic_dielectric_constant": 4.175, "hse06_gap_between_levels_at_gamma_ev": 4.891, "failures": [], "structure_from_the_learned_potential": {"cubic_cell_side_angstrom": 11.243, "positions_angstrom": {"Hf": [[5.382, 7.977, 6.397], [9.59, 7.26, 10.144], [2.936, 6.132, 4.196], [0.396, 7.188, 6.324], [2.4, 1.811, 7.98]], "La": [[5.282, 3.013, 11.096], [0.689, 9.972, 8.714], [4.984, 9.572, 3.366], [5.4, 3.764, 6.853], [2.38, 1.829, 3.792], [11.147, 6.919, 2.198]], "O": [[9.735, 3.532, 6.071], [8.285, 0.002, 10.886], [7.698, 4.722, 4.021], [6.933, 0.429, 1.95], [1.188, 1.156, 1.529], [8.74, 7.508, 3.169], [9.966, 6.074, 6.591], [8.633, 9.654, 6.43], [4.597, 1.619, 8.038], [2.859, 2.937, 0.471], [1.453, 7.633, 4.314], [7.585, 4.345, 7.263], [4.81, 10.318, 10.173], [9.284, 9.11, 9.283], [0.726, 4.25, 0.991], [4.199, 8.608, 1.363], [0.229, 7.539, 10.957], [11.02, 10.757, 10.76], [9.342, 6.333, 0.726], [8.686, 10.33, 3.663], [3.206, 3.767, 8.22], [6.814, 5.936, 1.782], [10.852, 2.479, 3.707], [1.324, 2.098, 9.706], [1.235, 9.226, 6.342], [10.364, 5.124, 3.48], [6.357, 3.033, 1.903], [10.415, 8.331, 5.035], [0.669, 3.241, 7.313], [0.33, 0.003, 4.262], [6.738, 0.014, 8.412], [1.223, 5.449, 5.35], [10.711, 5.584, 9.36], [9.59, 0.93, 5.746], [5.535, 6.316, 7.495], [4.598, 4.762, 1.251], [8.298, 6.191, 8.866], [2.665, 4.111, 3.165], [5.883, 4.874, 9.779], [2.368, 5.606, 10.707], [10.202, 2.289, 11.221], [7.423, 7.519, 10.708], [6.954, 9.09, 1.863], [4.883, 5.824, 3.686], [9.625, 2.999, 8.605], [9.271, 8.886, 0.876], [2.371, 8.224, 9.615], [2.841, 11.122, 8.535], [8.352, 2.112, 3.669], [3.695, 4.984, 5.816], [5.634, 3.131, 4.411], [2.307, 6.446, 2.188], [3.992, 7.799, 5.026], [2.695, 2.472, 6.0], [9.973, 0.201, 1.932], [6.08, 0.102, 4.554], [4.369, 1.155, 2.748], [6.787, 8.488, 8.109], [9.469, 0.531, 8.404], [4.851, 7.509, 10.072], [7.385, 2.5, 10.145], [0.544, 9.29, 2.48], [2.251, 10.078, 0.25], [2.846, 10.393, 4.082], [0.688, 0.747, 7.278], [4.704, 9.782, 6.979], [6.786, 8.279, 5.028], [0.044, 7.819, 8.26], [1.764, 6.086, 7.732]], "Ta": [[4.803, 11.004, 8.368], [1.271, 9.554, 4.479], [8.323, 10.505, 1.373], [2.123, 4.418, 6.751], [6.291, 6.568, 9.291], [0.669, 10.6, 1.076], [1.244, 6.586, 9.604], [7.846, 7.4, 1.37], [9.875, 0.863, 3.823], [3.764, 8.892, 10.871], [9.257, 4.851, 7.817], [6.071, 4.627, 2.977], [10.414, 1.852, 7.156], [8.636, 8.75, 4.629], [0.909, 2.567, 0.209], [8.932, 1.611, 10.025], [9.369, 3.834, 4.226], [2.727, 4.778, 1.329], [8.047, 9.879, 8.146], [6.095, 1.506, 3.37]]}}, "structure_relaxed_by_dft": {"cubic_cell_side_angstrom": 11.172, "positions_angstrom": {"Hf": [[5.367, 7.998, 6.406], [9.64, 7.173, 9.929], [2.987, 6.163, 4.123], [0.392, 7.13, 6.286], [2.344, 1.833, 7.927]], "La": [[5.195, 2.974, 10.936], [0.673, 9.893, 8.691], [4.955, 9.63, 3.369], [5.346, 3.823, 6.926], [2.378, 1.732, 3.636], [11.144, 7.032, 2.275]], "O": [[9.612, 3.529, 6.007], [8.201, 11.084, 10.738], [7.607, 4.728, 3.871], [6.936, 0.407, 1.992], [1.152, 0.859, 1.598], [8.634, 7.489, 3.091], [9.854, 6.069, 6.469], [8.68, 9.539, 6.441], [4.538, 1.692, 8.186], [2.818, 2.656, 0.661], [1.566, 7.668, 4.335], [7.508, 4.304, 7.226], [4.631, 10.302, 10.21], [9.333, 9.103, 9.278], [0.718, 3.929, 1.108], [3.908, 8.734, 1.449], [0.334, 7.331, 10.842], [10.986, 0.297, 10.599], [9.422, 6.395, 0.702], [8.664, 10.248, 3.623], [3.135, 3.818, 8.086], [6.814, 5.67, 1.514], [10.749, 2.52, 3.681], [1.386, 2.267, 9.638], [1.14, 9.149, 6.412], [10.279, 5.197, 3.422], [6.23, 2.912, 1.867], [10.417, 8.252, 4.873], [0.601, 3.218, 7.179], [0.31, 0.077, 4.342], [6.669, 0.015, 8.369], [1.192, 5.446, 5.216], [10.631, 5.417, 9.191], [9.406, 0.909, 5.701], [5.439, 6.346, 7.518], [4.507, 4.638, 1.226], [8.249, 6.164, 8.739], [2.734, 4.041, 3.236], [5.868, 4.868, 9.675], [2.351, 5.353, 10.641], [10.011, 2.541, 0.065], [7.56, 7.522, 10.614], [7.013, 8.951, 1.639], [4.892, 5.949, 3.478], [9.523, 2.926, 8.537], [9.821, 9.184, 0.928], [2.481, 7.964, 9.414], [2.777, 11.071, 8.466], [8.25, 2.136, 3.651], [3.708, 5.003, 5.706], [5.552, 3.162, 4.363], [2.217, 6.293, 2.166], [4.049, 7.817, 4.98], [2.663, 2.443, 5.914], [9.815, 0.346, 1.9], [6.207, 0.128, 4.644], [4.437, 0.926, 2.826], [6.791, 8.464, 8.125], [9.355, 0.487, 8.322], [4.917, 7.519, 10.233], [7.333, 2.394, 10.16], [0.749, 9.394, 2.591], [1.779, 9.722, 11.125], [2.901, 10.434, 4.324], [0.646, 0.725, 7.266], [4.651, 9.762, 6.993], [6.774, 8.255, 5.028], [11.143, 7.688, 8.267], [1.711, 6.011, 7.576]], "Ta": [[4.745, 10.973, 8.402], [1.3, 9.58, 4.552], [8.223, 10.437, 1.312], [2.095, 4.337, 6.527], [6.287, 6.602, 9.27], [0.287, 10.364, 0.966], [1.328, 6.388, 9.496], [7.827, 7.152, 1.343], [9.793, 0.887, 3.798], [3.613, 8.817, 10.828], [9.227, 4.806, 7.717], [5.934, 4.553, 2.878], [10.293, 1.813, 7.079], [8.609, 8.702, 4.628], [0.816, 2.238, 0.226], [8.951, 1.62, 10.014], [9.299, 3.883, 4.151], [2.596, 4.544, 1.361], [8.073, 9.89, 8.151], [6.13, 1.521, 3.443]]}}, "run_times": ["melt and quench on the learned potential PET-MAD-S 1.6 (with VASP's single points, to correct its pressure), 6 runs (99 to 100 atoms): 5,698 to 8,723 s each on 4 vCPUs (AMD EPYC).", "r²SCAN+rVV10 relaxation in VASP, 6 runs (99 to 100 atoms): 891 to 5,608 s each on 16 vCPUs (AMD EPYC, Intel Xeon).", "r²SCAN response to a field in VASP, 4 runs (99 to 100 atoms): 1,608 to 4,561 s each on 16 vCPUs (AMD EPYC).", "r²SCAN+rVV10 force constants in VASP, 4 runs (99 to 100 atoms): 420 to 1,347 s each on 16 vCPUs (AMD EPYC, Intel Xeon).", "r²SCAN+rVV10 elastic constants in VASP, 6 runs (99 to 100 atoms): 827 to 1,986 s each on 16 vCPUs (AMD EPYC).", "HSE06 levels in VASP, 4 runs (99 to 100 atoms): 250 to 688 s each on 16 vCPUs (AMD EPYC).", "r²SCAN optical spectrum in VASP, 4 runs (99 to 100 atoms): 617 to 1,456 s each on 16 vCPUs (AMD EPYC, Intel Xeon)."]}